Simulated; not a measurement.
{"formula": "Sr2CaWO6", "space_group": "P2_1/c", "property": "each d shell's own U and V, and the gap and moments with them", "method": {"name": "linear response for U and V, starting from the crystal as relaxed in r²SCAN", "program": "dft", "settings": {"element": "W"}, "run_in": "PBEsol+U+V", "as_run": ["The DFT code calculated U and V by linear response in PBEsol, without spin and with no atom moved, and repeated that until they were self-consistent."], "by_quantity": ["band gap: PBEsol with its own U and V"], "in_general": "U, the repulsion within a d shell, and V, that with the ligands' p shells, come from their occupations' response to shifted levels, self-consistently in PBEsol, on the ground state's structure and magnetic order. A U belongs to its functional and orbitals, here the 2+ ions'. Gaps missed measured ones by 0.7 eV on average. A 3d oxide's valence top can be falsely O p, as in LiCoO₂. The DFT code calculates the states, their responses and each U and V. Our own scripts take means, gaps and orbitals' shares from its outputs, and the middle of any V that it gives only as a range.", "caveats": ["U and V are calculated, but the orbitals on which they act were chosen here partly for giving gaps nearer to some measured ones, perhaps including this crystal's."]}, "notes": ["The DFT code calculated U and V by linear response in PBEsol, without spin and with no atom moved, and repeated that until they were self-consistent."], "structure": {"cell": {"a": 5.759, "b": 5.876, "c": 10.026, "beta": 125.22}, "sites": [["Sr", "4e", 0.2391, 0.0426, 0.7485], ["Ca", "2a", 0, 0, 0], ["W", "2d", 0.5, 0, 0.5], ["O", "4e", 0.1918, 0.1874, 0.4602], ["O", "4e", 0.2691, 0.7325, 0.4524], ["O", "4e", 0.3557, 0.0271, 0.2733]], "relaxed_in": "r²SCAN", "starting_structure": "a measured one from the Crystallography Open Database"}, "values": {"mean_U_by_linear_response_in_eV": 3.95, "mean_V_to_the_ligands_by_linear_response_in_eV": 1.35, "band_gap_by_PBEsol+U+V_in_eV": 3.87, "largest_moment_of_an_atom_by_PBEsol+U+V_in_μB": 0, "d_share_of_the_valence-band_top_by_PBEsol+U+V_in_%": 0}, "notes_on_the_results": {"notes": ["U: W 3.95 eV. V: W–O 1.35 eV at 1.93 Å.", "Raising the d levels of one W atom drives electrons out of its shell at 0.409 per eV with the potential held, and at 0.170 once the other electrons have responded. U is roughly the difference of those two rates' reciprocals.", "Occupations of the natural d orbitals, out of 1: W, 3.55 electrons, 0.40 × 2, 0.33 × 3 of each spin.", "Band gap: U and V give 3.87 eV, the same U alone gives 3.34 eV, and plain PBEsol gives 3.15 eV.", "Within 0.3 eV of the k-mesh's band edges, the valence band is 97% O p, and the conduction band 59% W d, 17% O p and 25% other orbitals. Here d is counted on the 2+ ions' orbitals, and the other orbitals are all the rest, such as s bands and the other cations' empty shells."]}, "run_times": {"this_calculation": ["PBEsol+U+V self-consistent Hubbard parameters by DFPT with ground states and bands (20 atoms, 2×2×2 k-mesh, 8-point q-mesh): 4.3 min on 16 vCPUs (AMD EPYC)."]}}